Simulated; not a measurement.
{"material": "amorphous Zn₅₁In₃₄Si₁₅ oxide", "family": "amorphous oxide semiconductors", "design": {"base": "Zn", "second": "Si", "second_percent": 15, "third": "In", "third_percent": 34, "fourth": null, "fourth_percent": 0}, "nominal_atomic_percent": {"In": 14.66, "O": 56.9, "Si": 6.47, "Zn": 21.98}, "method": "One cell of this glass, which learned potentials quenched from the melt and DFT then relaxed. One cell's values scatter about the glass's. Springs kept the hot anions from pairing. So fast a quench leaves more disorder than a real glass has, and the composition may really crystallise or unmix. VASP then calculated the cells in r²SCAN+rVV10 at one k-point, without spin. A cell counts as relaxed if no force is over 0.15 eV/Å. A learned potential proposes how the ions follow a strain or a field, and directions in which it slides are pinned. That can leave one cell's modulus a fifth too high. The moduli are Voigt's averages, an upper bound. Neighbours are counted within 1.32 times the cation's usual distance to its three nearest anions, and their means are over the cations. The mean bond length averages each kind of bond's median. The formation energy is from the elements' crystals and molecules, whose runs had their own cutoff and k-meshes, with no correction. The electrons' responses are plain r²SCAN's. The spectrum is of independent electrons on a finer mesh, with the empty bands raised by HSE06's shift. Tauc's line is fitted where α is 30,000 to 200,000 per cm, and no gap is given where it ends well below the cells' lowest transitions. The index is at 633 nm, from ε∞ in a finite field, with that spectrum's dispersion.", "check_against_measurements": {"summary": "Against measurements on dense films and bulk glasses of oxides and oxynitrides, this method's mean error, and its root-mean-square error in a change, were: density 1% low and 5% (45 cases); Young's modulus 18% low and 21% (29 cases); index 1% high and 3% (34 cases); dielectric constant κ 3% low and 37% (76 cases); Tauc gap 13% low and 23% (31 cases, and 1 with no value). Over amorphous materials of all sorts, they were 1% high and 2% for 50 bond lengths, and 1% high and 13% for 53 coordination numbers. No formation energy or thermal conductivity was compared.", "properties": {"density": {"bar": "met", "least_change_taken_as_resolved": "12%"}, "Young's modulus": {"bar": "missed, with an error in a change of 21% (23% among films), against a bar of 11% and 64% for predicting no change", "least_change_taken_as_resolved": "26%"}, "refractive index": {"bar": "missed, with an error in a change of 4.1% among films, against a bar of 3.5% and 19% for predicting no change", "least_change_taken_as_resolved": "7%"}, "dielectric constant κ": {"bar": "missed, with an error in a change of 37% (45% among films), against a bar of 15% and 90% for predicting no change", "least_change_taken_as_resolved": "57%"}, "mean bond length": {"bar": "missed, with an error in a change of 2.7% among films, against a bar of 2% and 22% for predicting no change", "least_change_taken_as_resolved": "4%"}, "mean coordination number": {"bar": "missed, with an error in a change of 13% (15% among films), against a bar of 10% and 69% for predicting no change", "least_change_taken_as_resolved": "17%"}}}, "atoms_in_the_cell": {"In": 14, "O": 57, "Si": 7, "Zn": 22}, "density_g_per_cm3": 5.58, "youngs_modulus_gpa": 96.165, "mean_coordination": 4.651, "mean_bond_length_angstrom": 2.002, "formation_energy_ev_per_atom": -1.94, "bulk_modulus_gpa": 101.967, "shear_modulus_gpa": 35.807, "failures": [], "structure_from_the_learned_potential": {"cubic_cell_side_angstrom": 10.755, "positions_angstrom": {"In": [[1.094, 1.152, 2.982], [7.472, 2.043, 0.629], [10.244, 6.119, 6.946], [7.968, 3.383, 6.906], [3.772, 7.32, 1.039], [6.011, 0.565, 5.309], [2.587, 9.099, 4.072], [10.528, 8.999, 8.472], [2.269, 2.154, 10.444], [0.362, 0.487, 6.199], [0.697, 3.621, 5.103], [4.728, 10.469, 10.094], [8.16, 8.432, 5.717], [4.414, 1.089, 2.163]], "O": [[9.701, 4.23, 6.13], [6.998, 2.054, 8.121], [7.82, 1.773, 5.255], [8.386, 3.658, 3.444], [8.799, 9.811, 4.345], [9.476, 6.862, 5.184], [6.797, 4.508, 5.628], [0.105, 4.796, 3.36], [5.612, 4.53, 2.359], [4.017, 9.506, 8.379], [3.336, 6.954, 7.076], [8.762, 3.73, 0.45], [4.413, 4.293, 7.871], [8.907, 7.961, 7.648], [2.286, 8.439, 2.079], [8.234, 1.307, 2.547], [7.931, 9.408, 1.181], [10.368, 5.485, 10.468], [4.771, 7.534, 2.97], [3.861, 1.507, 9.118], [5.907, 0.702, 0.837], [0.749, 0.951, 9.621], [6.534, 7.491, 4.889], [4.3, 8.834, 5.265], [5.307, 2.025, 3.861], [10.67, 8.895, 10.498], [0.932, 2.662, 1.412], [5.9, 9.903, 3.629], [1.581, 5.101, 6.365], [1.902, 7.158, 4.732], [8.474, 5.033, 8.606], [3.808, 3.059, 1.156], [0.804, 10.104, 4.546], [0.708, 7.078, 8.262], [1.977, 3.979, 9.436], [2.847, 7.137, 9.897], [10.262, 1.871, 4.335], [9.949, 3.061, 8.948], [2.208, 2.891, 3.86], [6.756, 9.863, 6.635], [4.69, 5.547, 0.14], [3.922, 5.372, 5.142], [0.092, 10.459, 1.959], [4.309, 1.122, 6.332], [3.008, 0.233, 0.623], [1.418, 9.861, 7.455], [6.056, 3.371, 10.604], [5.386, 8.593, 0.383], [5.844, 6.837, 7.882], [3.025, 0.376, 3.511], [2.702, 5.727, 2.18], [9.63, 0.549, 7.805], [8.909, 0.996, 10.247], [7.833, 7.4, 10.466], [1.556, 2.189, 6.537], [6.856, 9.776, 9.498], [10.21, 7.429, 2.353]], "Si": [[5.438, 8.397, 4.155], [5.054, 4.155, 0.861], [10.067, 1.448, 9.174], [2.686, 6.219, 5.81], [8.679, 2.104, 3.906], [6.975, 8.764, 0.026], [9.367, 4.359, 9.812]], "Zn": [[3.122, 0.359, 7.631], [9.556, 10.303, 0.594], [5.294, 2.787, 8.721], [1.432, 5.803, 9.691], [1.075, 6.581, 2.925], [1.521, 9.665, 0.807], [2.251, 3.914, 2.189], [7.509, 0.177, 8.103], [2.511, 8.225, 8.257], [7.564, 6.81, 8.661], [5.201, 8.558, 7.139], [5.404, 5.448, 6.51], [9.661, 7.288, 0.551], [4.321, 5.973, 8.983], [10.253, 9.057, 3.347], [7.633, 10.185, 2.866], [2.536, 3.638, 7.641], [4.326, 5.665, 3.326], [3.453, 1.961, 4.919], [6.339, 3.674, 3.961], [10.168, 3.936, 1.79], [9.054, 5.29, 4.271]]}}, "structure_relaxed_by_dft": {"cubic_cell_side_angstrom": 10.733, "positions_angstrom": {"In": [[1.111, 1.135, 2.966], [7.447, 2.037, 0.61], [10.213, 6.083, 6.947], [7.964, 3.366, 6.889], [3.748, 7.303, 1.04], [6.003, 0.578, 5.309], [2.591, 9.072, 4.072], [10.508, 8.973, 8.455], [2.265, 2.149, 10.43], [0.33, 0.479, 6.161], [0.708, 3.611, 5.084], [4.702, 10.448, 10.076], [8.147, 8.415, 5.714], [4.411, 1.081, 2.166]], "O": [[9.691, 4.204, 6.11], [6.996, 2.052, 8.113], [7.81, 1.78, 5.24], [8.392, 3.651, 3.412], [8.806, 9.815, 4.374], [9.464, 6.856, 5.19], [6.811, 4.506, 5.606], [0.12, 4.785, 3.349], [5.614, 4.53, 2.341], [4.003, 9.507, 8.358], [3.323, 6.926, 7.09], [8.731, 3.723, 0.437], [4.405, 4.285, 7.837], [8.88, 7.961, 7.645], [2.252, 8.406, 2.091], [8.219, 1.301, 2.529], [7.903, 9.381, 1.196], [10.357, 5.472, 10.462], [4.745, 7.523, 2.97], [3.841, 1.507, 9.108], [5.89, 0.697, 0.825], [0.759, 0.943, 9.581], [6.531, 7.467, 4.871], [4.297, 8.816, 5.273], [5.309, 2.025, 3.848], [10.639, 8.871, 10.479], [0.915, 2.648, 1.398], [5.888, 9.889, 3.627], [1.576, 5.075, 6.363], [1.897, 7.143, 4.741], [8.485, 5.042, 8.565], [3.799, 3.053, 1.156], [0.816, 10.077, 4.529], [0.697, 7.053, 8.247], [1.971, 3.964, 9.415], [2.818, 7.157, 9.889], [10.254, 1.859, 4.324], [9.928, 3.056, 8.92], [2.211, 2.882, 3.837], [6.744, 9.848, 6.621], [4.665, 5.542, 0.123], [3.914, 5.35, 5.137], [0.083, 10.437, 1.953], [4.335, 1.182, 6.35], [2.986, 0.228, 0.64], [1.404, 9.846, 7.427], [6.04, 3.368, 10.563], [5.355, 8.575, 0.39], [5.831, 6.829, 7.859], [3.038, 0.368, 3.527], [2.695, 5.719, 2.173], [9.602, 0.555, 7.773], [8.891, 0.987, 10.214], [7.804, 7.369, 10.459], [1.571, 2.157, 6.51], [6.838, 9.744, 9.479], [10.152, 7.396, 2.373]], "Si": [[5.427, 8.381, 4.153], [5.042, 4.152, 0.846], [10.05, 1.442, 9.143], [2.678, 6.196, 5.814], [8.673, 2.097, 3.887], [6.948, 8.737, 0.037], [9.355, 4.356, 9.787]], "Zn": [[3.102, 0.387, 7.597], [9.52, 10.28, 0.598], [5.275, 2.778, 8.683], [1.441, 5.79, 9.673], [1.071, 6.58, 2.919], [1.504, 9.622, 0.791], [2.226, 3.913, 2.171], [7.504, 0.171, 8.098], [2.494, 8.232, 8.242], [7.543, 6.806, 8.646], [5.202, 8.559, 7.143], [5.414, 5.446, 6.482], [9.629, 7.263, 0.563], [4.291, 5.967, 8.943], [10.241, 9.036, 3.343], [7.632, 10.162, 2.883], [2.542, 3.61, 7.62], [4.315, 5.64, 3.321], [3.456, 1.973, 4.916], [6.34, 3.671, 3.942], [10.128, 3.92, 1.787], [9.048, 5.289, 4.255]]}}, "run_times": ["melt and quench on the learned potential PET-MAD-S 1.6 (with VASP's single points, to correct its pressure), 6 runs (97 to 102 atoms): 2,631 to 3,732 s each on 16 vCPUs (AMD EPYC).", "r²SCAN+rVV10 relaxation in VASP, 6 runs (97 to 102 atoms): 929 to 5,928 s each on 16 vCPUs (AMD EPYC, Intel Xeon).", "r²SCAN response to a field in VASP, 4 runs (97 to 102 atoms): 1,695 to 3,689 s each on 16 vCPUs (AMD EPYC).", "r²SCAN+rVV10 force constants in VASP, 4 runs (97 to 102 atoms): 1,363 to 2,269 s each on 16 vCPUs (AMD EPYC, Intel Xeon).", "r²SCAN+rVV10 elastic constants in VASP, 6 runs (97 to 102 atoms): 2,084 to 3,559 s each on 16 vCPUs (AMD EPYC, Intel Xeon).", "HSE06 levels in VASP, 4 runs (97 to 102 atoms): 253 to 403 s each on 16 vCPUs (AMD EPYC, Intel Xeon).", "r²SCAN optical spectrum in VASP, 4 runs (97 to 102 atoms): 1,284 to 2,369 s each on 16 vCPUs (AMD EPYC, Intel Xeon)."]}